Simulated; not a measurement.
{"formula": "Y4Zr3O12", "space_group": "P-1", "property": "point defect", "of": {"defect": "Al on Zr's site", "site": ["Zr", "1a", 0, 0, 0]}, "method": {"name": "r²SCAN supercell at one k-point, searched from several starting structures in PBEsol, relaxed in VASP, given its energies by single points in our DFT code, corrected for its size, and set against HSE06's band edges", "program": "VASP 6.6.1 for the supercells' structures, with our DFT code for their energies, our DFT code for the band edges and the permittivity, and pydefect 0.10.1 for the correction", "known_error": "Twenty-four acceptors' levels were 0.26 eV from measured ones on average, and mostly too deep; formation energies were 0.5 eV off for Schottky and Frenkel pairs, nearly all in halides, and a like calculation of neutral oxygen vacancies was 0.8 eV off. All those tests but the oxygen vacancies' had VASP's energies for the supercells, and not our DFT code's. The cells weren't relaxed again in our DFT code, which would usually change the energies only slightly. A capture's relaxation and emission peak are more sensitive to that."}, "notes": ["This Al has no valence electron left to give once the defect's charge is −1, so at +1 the further holes are on the host's atoms. Only the nearest neighbours are listed, so longer bonds may be left out. HSE06 often makes so wide a gap too narrow, by a few tenths of an eV or, in the widest, by over 2 eV, so levels may lie further from one edge or both than is given, and one just inside the true gap may be missed. The edges' error also passes into the formation energies of charged states, and of those with a shallow or localised carrier.", "The remaining notes are on the crystal's structure and ground state.", "The gap in r²SCAN is typically 20 to 30% too narrow, by our tests."], "values": {"host_band_gap_eV": 5.83, "stable_charges": null, "transition_levels": [{"charges": "+1/-1", "above_valence_band_eV": null, "below_conduction_band_eV": null}], "formation_energy_with_fermi_level_at_valence_band_top_eV": {"+1": null, "0": 2.39, "-1": 3.67}, "formation_energy_with_fermi_level_in_mid_gap_eV": 0.75, "growth_for_these_energies": {"favours_the_defect": "most", "chemical_potentials_from_elements_at_0_K_eV": {"Al": -6.86, "Zr": -9.24}, "in_equilibrium_with": ["O₂ gas at 1000 K and 1 bar", "solid Y₂O₃ from the Materials Project", "solid YAlO₃ from the Materials Project"]}, "capture_of_a_carrier": {"charge_before": 0, "captures": "electron", "zero_phonon_line_eV": 4.56, "relaxation_energy_eV": 1.3, "mean_phonon_energy_meV": 59, "huang_rhys_factor": 22.1, "classical_barrier_to_nonradiative_capture_eV": 2.03, "emission_peak_if_radiative_eV": 3.25, "emission_width_at_300_K_eV": 0.72}}, "structure": {"cell": {"a": 6.318, "b": 6.37, "c": 6.552, "alpha": 99.88, "beta": 98.48, "gamma": 99.61}, "sites": [["Y", "2i", 0.3027, 0.1345, 0.6097], ["Y", "2i", 0.3871, 0.6996, 0.8659], ["Zr", "1a", 0, 0, 0], ["Zr", "2i", 0.1518, 0.6025, 0.3301], ["O", "2i", 0.0224, 0.6788, 0.8823], ["O", "2i", 0.0787, 0.9126, 0.3046], ["O", "2i", 0.1716, 0.4303, 0.5746], ["O", "2i", 0.3138, 0.0662, 0.9406], ["O", "2i", 0.4114, 0.8115, 0.5657], ["O", "2i", 0.4137, 0.5837, 0.1795]], "relaxed_in": "r²SCAN", "starting_structure": "a calculated one from the Materials Project"}, "ground_state": {"method": "r²SCAN", "program": "our DFT code", "energy_above_hull_meV_per_atom": 0, "magnetic_order": "none"}, "notes_on_the_results": {"notes": ["Charges from +3 to −1 were calculated, in a supercell of 76 atoms whose images lie 9.7 Å apart. There, at one mean-value k-point, away from Γ, VASP relaxed 20 defect structures with PBEsol, and then, with r²SCAN, the best at each charge that the defect held. A relaxation stops, often at its first step in the second functional, once it is predicted to gain under 4 meV more in the first or 8 meV in the second, and that gain is counted. One that runs out of steps may have up to 50 meV left. The size correction (after Kumagai and Oba) uses a static permittivity of 17 to 22 by axis. Of two sites it is on the one that is lowest at a charge of −1, by 0.41 eV in PBEsol. Its other charges were started only there, and on another site its levels may differ.", "Aligned by the mean electrostatic potential, HSE06's valence-band top lies 0.75 eV below r²SCAN's, and its conduction-band bottom 0.37 eV above r²SCAN's, whose gap is 4.70 eV with the supercell's settings. Unless it is said below, a deep level stays put while those edges move, so its depth changes by that edge's shift.", "The formation energies and levels are from single points in our DFT code with r²SCAN, at the same k-point, on the structures that VASP relaxed: the perfect cell's and the defect's at charges of +3, +2, +1, 0 and −1. The elements' energies are our DFT code's too, as the chemical potentials are. The structures, the spins, the orbitals that decide which states count and the relaxation that follows a capture are VASP's. So are r²SCAN's own gap and band edges above, and the energy by which the perfect crystal traps a carrier, which therefore compares only roughly with the energies here.", "At a charge of −1, it has 5 O at 1.90 to 1.99 Å, where Zr had 6 O at 2.06 to 2.17 Å (of which 1 O is now 2.59 Å away), and lies 0.3 Å off the site. At a charge of +1, it has 5 O at 1.78 to 2.01 Å, where Zr had 6 O at 2.06 to 2.17 Å (of which 1 O is now 2.74 Å away), and lies 0.5 Å off the site, and one O atom has moved 1.0 Å towards the defect's site, and two O have formed a bond of 1.54 Å. At a charge of +2, with one unpaired electron and 64% of the atoms' spin on four O, it has 6 O at 1.78 to 2.07 Å, where Zr had 6 O at 2.06 to 2.17 Å, and lies 0.3 Å off the site, and one O atom has moved 0.8 Å towards the defect's site, and two O have formed a bond of 1.48 Å.", "At a charge of 0 the defect can capture an electron from the conduction-band bottom, which frees 4.56 eV. The atoms then move, by 2.3 amu^½ Å in mass-weighted distance, and give 1.30 eV to phonons, so the emission peaks at 3.25 eV. Of that relaxation, 0.35 eV is the correction for the cell's size, mostly for the ions' polarisation beyond it. The motion and its forces are only those within the cell. By the forces that set off that motion, the phonons' mean energy is 59 meV, and so the Huang–Rhys factor is 22. That makes the band 0.65 eV wide at half its height in the cold, and 0.72 eV at 300 K. The two states' parabolas cross 2.0 eV up, which is the classical barrier to capture without light. Any error in HSE06's gap passes into these energies. This capture is at the level (0/−1), 1.27 eV above the valence-band top and 4.56 eV below the conduction-band bottom. That isn't among the levels above, since the state at a charge of 0 misses being stable by 0.01 eV where it comes nearest. In that state, with one unpaired electron and 83% of the atoms' spin on two O, it has 5 O at 1.86 to 1.96 Å, where Zr had 6 O at 2.06 to 2.17 Å (of which 1 O is now 2.68 Å away), and lies 0.3 Å off the site. Stiff modes rule the phonons' mean energy, so the Huang–Rhys factor is a lower bound. The electron is taken from its band's edge, though by this method it first traps itself in this crystal, by 0.49 eV, which would lower the zero-phonon line by as much. In our tests in GaN, this method's emission peaks were 0.15 to 0.9 eV too low.", "At a charge of +2 the last hole lies on the host, is repelled by the defect, and is bound by less than the valence-band top moves from r²SCAN to HSE06, so that charge isn't counted. Whether a charge more positive than +1 is stable isn't known, since that turns on an energy that this method can't give.", "O₂ is taken as no richer than at 1000 K and 1 bar, and all else is at 0 K. With the Fermi level less than 2.16 eV below the conduction-band bottom its energy is below zero, so it would form until it had pushed the Fermi level back.", "With two or more holes, this defect may have a lower structure than the search found, since two O atoms can then bond, and not every pair was tried. So the values that this is likeliest to change aren't given, and the others are for the structures that were found."]}, "run_times": {"this_property": ["Our DFT code, r²SCAN single point, 7 runs: from 14 s (19 atoms, 48 k-points) to 63 s (76 atoms, 1 k-point, spin-polarised) on 4 vCPUs (Intel Xeon), summing to 4.7 min.", "Our DFT code, HSE06 single point with band energies (19 atoms, 3×3×3 k-mesh, bands at 8 k-points): 1.9 min on 16 vCPUs (Intel Xeon).", "Our DFT code, r²SCAN single point with band energies (19 atoms, 100 k-points, bands at 4 k-points): 33 s on 4 vCPUs (Intel Xeon Platinum 8488C).", "Our DFT code, r²SCAN DFPT Γ-point phonons, permittivity and Born charges with their ground state (19 atoms, 48 k-points, further k-points of its own for the field's response): 32 s on 16 vCPUs (AMD EPYC).", "pydefect, finite-size charge corrections, 23 runs: 2 to 4 s each on 4 vCPUs (AMD EPYC), summing to 53 s.", "Its runs, timed or not, include those on the perfect crystal, and any on an element, but not those behind its hull of competing phases."]}}